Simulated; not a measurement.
{"formula": "HfZrTi2N4", "space_group": "P2/m", "property": "optical response and colour of a metal", "method": {"name": "r²SCAN", "program": "dft", "known_error": "In our tests on 21 metals, its reflectance near 633 nm missed the measured one by 4 percentage points in the median, but by 19 to 28 in copper, TiN and AuAl₂, and in an earlier test by 38 in VN."}, "notes": ["The spectrum is that of independent particles, without local fields or spin–orbit coupling. The free electrons' damping isn't calculated, but taken as 0.1 eV. The transitions between bands are smeared by 0.1 eV, and their lifetimes, which would smooth peaks and dips, are left out.", "A reflectance is a flat surface's at normal incidence, and the colour is that of its mirror reflection in daylight. They and ε are means over polarisations. The film is free-standing and has that mean ε, and the sunlight is AM1.5G. The sphere is far smaller than the wavelength, and a value for a range is a mean over photon energy.", "The lowest plasmon is taken as the first energy at which ε₁ rises through zero with an ε₂ under 2, or under 5 if that zero is sharp. The strongest peak of energy loss can lie far higher. Over 8 eV ε₁ often grazes zero, so the plasmon can be many eV wide, and another zero could have counted. Its energy hasn't been tested against measurement."], "structure": {"cell": {"a": 5.366, "b": 3.125, "c": 5.419, "beta": 109.62}, "sites": [["Hf", "1a", 0, 0, 0], ["Zr", "1f", 0, 0.5, 0.5], ["Ti", "1e", 0.5, 0.5, 0], ["Ti", "1g", 0.5, 0, 0.5], ["N", "2m", 0.2634, 0, 0.7587], ["N", "2n", 0.2604, 0.5, 0.2495]], "relaxed_in": "r²SCAN", "starting_structure": "a calculated one from the Alexandria database"}, "values": {"unscreened_plasma_energy_of_free_electrons_eV": 6.99, "least_unscreened_plasma_energy_over_polarisations_eV": 6.72, "polarisation_of_plasmon_and_onset": "none, as they are those of the mean ε", "lowest_plasmon_eV": 15.21, "interband_onset_eV": null, "reflectance_percent": {"450 nm": 44, "550 nm": 77, "633 nm": 86, "650 nm": 87}, "permittivity_at_633_nm": {"ε1": -11, "ε2": 3.3}, "interband_ε2": {"0.5 eV": 74, "0.75 eV": 18, "1 eV": 8.0, "1.25 eV": 5.0, "1.5 eV": 4.0, "2 eV": 2.5, "3 eV": 2.0, "5 eV": 5.2}, "plasmonic_quality_−ε1/ε2_at_633_nm": 3.4, "colour_CIELAB": {"L*": 90, "a*": -3, "b*": 29, "C*": 29}, "sunlight_absorbed_by_an_opaque_piece_percent": 21, "daylight_through_a_10_nm_film_percent": 65, "width_of_hyperbolic_range_eV": 0.0, "absorption_of_a_small_sphere_in_water_um2_per_um3": {"400 to 700 nm": 52, "700 to 1350 nm": 1.6}, "mean_interband_ε2_from_800_to_2500_nm": 15}, "ground_state": {"method": "r²SCAN", "program": "dft", "energy_above_hull_meV_per_atom": 68, "magnetic_order": "none"}, "notes_on_the_results": {"notes": ["The free electrons' plasma energy is 6.99 eV (7.2 along b, 7.0 at 25° from c and 6.7 at 45° from a). The mean ε₁ first rises through zero at 3.01 eV, but with an ε₂ of 2.2 that is too damped to count as a plasmon. With such a loss a zero counts only if its width is under a fifth of its energy, and this one's width is 0.69 eV. The lowest zero that is sharp, or has little loss, is the plasmon at 15.21 eV.", "Up to 8 eV, the mean ε₂ of the transitions between bands has a local peak of 8.8 at 6.2 eV. It is already over 1 at 0.3 eV, the lowest energy that is looked at, so no onset is given. A clear window, in which it stays under 1 just above the plasmon, is looked for only where the plasmon lies under 5 eV.", "Between 0.5 and 5 eV, a small sphere of it in water absorbs with its most prominent peak at 2.56 eV, where its cross-section for each volume is 103 μm² per μm³ and ε is −4.2 + 2.4i for the polarisation that absorbs most. The sphere's plasmon needs ε₁ near −3.5 and a small ε₂.", "From 7.67 eV to 7.86 eV, ε₁ is negative for one polarisation and positive for another, and that is the widest of several such stretches. But to count as hyperbolic it has to be larger in size than ε₂ in both, and no such range is 0.05 eV wide. Within that stretch it comes nearest at 7.76 eV, where ε is −0.23 + 7.3i along b and 1.2 + 6.6i perpendicular to the bc plane."]}, "run_times": {"this_property": ["r²SCAN single point with independent-particle optics (8 atoms, 686 k-points, 92 bands, k·p interpolation between the k-points): 78 s on 4 vCPUs (AMD EPYC)."]}}